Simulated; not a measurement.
{"material": "Fm-3m TaC(100) on P-3m1 SiTe₂(0001)", "family": "joints between two conductors", "design": {"substrate": "SiTe2", "film": "TaC", "fit": 1}, "method": "One abrupt interface between two stoichiometric slabs in vacuum, at 0 K, with the film strained to the substrate. Indices are on the axes of each space group's standard setting. Each crystal was relaxed beforehand in r²SCAN+rVV10 in VASP. The learned potential PET-MAD ranked its faces and endings, and with D3 chose the arrangement, and but for magnetic metals and some other magnets set the film's thinning and inner displacements and each slab's far face, which DFT holds as they are. r²SCAN+rVV10 in our DFT code (PAW, 480 eV, dipole correction) relaxed up to 6 Å on each side of the interface, and the same atoms of each slab alone, for up to three pairs of endings. The values are those of the pair with the highest work of separation less the cost of its two cuts, which is the potential's less what the bare slabs gain in DFT.", "check_against_measurements": {"summary": "The works were compared with published values for 30 pairs. The 6 pairs of solid elements, whose values rest on estimated surface energies, were 0.27 J/m² off (root mean square), but the 24 of a metal on a carbide, nitride or boride, mostly measured as liquid drops and then raised by 28% (the median by which the solid metals' calculated surface energies exceed their liquids' measured surface tensions), were 1.3 J/m² too high on average, and their differences hardly beat predicting none (1.15 against 1.26 J/m²). The work functions of 41 faces, nearly all of elements, were 0.31 eV off, and 0.11 eV too low on average. Works between other compounds, and the distance, are unchecked. About a fifth of the library was added after this comparison: most of its magnets, ordered alloys and semimetals, every crystal of over 24 atoms, and those with Pr, Nd or a noble gas.", "properties": {"work of separation": {"bar": "missed, with an error in a change of 1.18 J/m², against a bar of 0.45 and 1.44 for predicting no change", "least_change_taken_as_resolved": "1.45 J/m²"}, "contact potential": {"bar": "missed, with an error in a change of 0.41 eV, against a bar of 0.30 and 0.82 for predicting no change", "least_change_taken_as_resolved": "0.45 eV"}}}, "warnings": ["Nothing tests how far the two crystals would react in time, or whether this interface could be grown. Other faces, endings or oxygen contents can give very different values."], "substrate": {"formula": "SiTe2", "space_group": "P-3m1", "lattice_lengths_A": [3.786, 3.786, 6.783], "face": "(0001)", "cells_in_the_ending": 1, "outer_planes_before_relaxing": "Te, Si at 1.6 Å", "on_the_relaxed_bare_face": "each element's outermost atom lies at a depth of 0.0 Å for Te and 1.6 Å for Si", "bare_work_function_eV": 5.05}, "film": {"formula": "TaC", "space_group": "Fm-3m", "lattice_lengths_A": [4.455, 4.455, 4.455], "face": "(100)", "cells_in_the_ending": 1, "outer_planes_before_relaxing": "TaC, TaC at 2.2 Å", "on_the_relaxed_bare_face": "each element's outermost atom lies at a depth of 0.0 Å for C and 0.2 Å for Ta", "note": "The lattice lengths are the unstrained crystal's, and the bare levels the strained film's.", "bare_work_function_eV": 3.73}, "fit": "6 cells of TaC(100) on 5 of SiTe₂(0001), with [01-1] along [1-100], in 62.1 Å² and 102 atoms; the film is strained by +4.1% and +0.1% in the plane and −0.4% along its normal", "values": {"work_of_separation_J_per_m2": 1.07, "shortest_distance_across_A": 2.92, "contact_potential_eV": -1.32}, "standard_errors": {}, "definitions": {"work_of_separation_J_per_m2": "The energy to part the interface into two relaxed slabs, with the film still strained.", "shortest_distance_across_A": "The shortest distance between an atom of the substrate and one of the film.", "contact_potential_eV": "The film's work function less the substrate's, on the bare faces that join."}, "search": ["the learned potential PET-MAD, with D3's dispersion, relaxed 32 placings, and has a work of separation of 1.06 J/m² for this one", "SiTe₂ ends, before relaxing and in one cell of its face, in Te, Si at 1.6 Å", "TaC ends, before relaxing and in one cell of its face, in TaC, TaC at 2.2 Å"], "other_endings": [], "bonding": "shortest distance across 2.92 Å (Ta–Te, the film's atom first); contacts within 1.17 times their covalent radii and 0.7 Å of both atoms' shortest: Ta–Te 11.3 per nm² at 2.92–3.56 Å", "structure": {"cell_A": [[0.0, 6.557, 0.0], [-9.465, -3.279, 0.0], [0.0, 0.0, 38.4]], "symbols": "Te Si Te Te Si Te Te Si Te Te Si Te Te Si Te Te Si Te Te Si Te Te Si Te Te Si Te Te Si Te Ta C Ta C Ta C Ta C Ta C Ta C Ta C Ta C Ta C Ta C Ta C Ta C Ta C Ta C Ta C Ta C Ta C Ta C Ta C Ta C Ta C Ta C Ta C Ta C Ta C Ta C Ta C Ta C Ta C Ta C Ta C Ta C Ta C Ta C Ta C Ta C", "substrate_atoms": 30, "positions_from_the_learned_potential_A": [[-5.66, 1.08, 7.34], [-7.55, -0.0, 8.95], [-7.56, 2.18, 10.58], [-5.64, 1.08, 13.93], [-7.52, -0.0, 15.52], [-7.48, 2.17, 17.2], [-1.87, 1.08, 7.34], [-3.76, -0.0, 8.95], [-3.77, 2.18, 10.58], [-1.86, 1.09, 13.9], [-3.72, 0.01, 15.46], [-3.72, 2.16, 17.13], [-3.77, 4.36, 7.34], [-5.66, 3.28, 8.95], [-5.66, -1.1, 10.58], [-3.8, 4.35, 13.93], [-5.72, 3.29, 15.46], [-5.72, -1.11, 17.13], [-7.55, -2.19, 7.34], [-9.44, 3.28, 8.95], [-9.45, -1.1, 10.58], [-7.58, -2.18, 13.9], [-9.45, -3.2, 15.45], [-9.45, -1.08, 17.14], [-9.44, 1.08, 7.34], [-1.87, 3.28, 8.95], [-1.88, 5.46, 10.58], [-9.45, 1.1, 14.01], [-1.92, 3.28, 15.51], [-1.97, 5.45, 17.19], [-1.55, 0.48, 30.85], [-9.44, -1.17, 31.06], [-9.44, 2.11, 28.73], [-1.55, 0.47, 28.8], [-1.55, 0.47, 26.57], [-3.13, 5.39, 26.57], [-9.44, 2.11, 24.34], [-1.55, 0.47, 24.37], [-1.57, 0.51, 22.18], [-9.44, 2.11, 22.12], [-9.44, 2.11, 20.06], [-1.54, 0.49, 19.93], [-1.55, 3.75, 30.85], [-9.44, 2.11, 31.06], [-9.44, -1.17, 28.73], [-1.55, 3.75, 28.8], [-1.55, 3.75, 26.57], [-3.13, 2.11, 26.57], [-9.44, -1.16, 24.35], [-1.55, 3.75, 24.37], [-1.57, 3.71, 22.18], [-9.44, -1.17, 22.14], [-9.44, -1.17, 20.0], [-1.55, 3.74, 19.92], [-4.7, 0.48, 30.85], [-3.13, 2.11, 31.06], [-3.13, 5.39, 28.73], [-4.71, 0.47, 28.8], [-4.71, 0.47, 26.57], [-6.29, -1.17, 26.57], [-3.13, 5.39, 24.34], [-4.71, 0.47, 24.37], [-4.7, 0.47, 22.17], [-3.12, 5.39, 22.12], [-3.09, 5.4, 20.01], [-4.7, 0.47, 19.9], [-4.7, 3.75, 30.85], [-3.13, 5.39, 31.06], [-3.13, 2.11, 28.73], [-4.71, 3.75, 28.8], [-4.71, 3.75, 26.57], [-6.29, 2.11, 26.57], [-3.12, 2.11, 24.35], [-4.71, 3.75, 24.37], [-4.71, 3.75, 22.17], [-3.14, 2.11, 22.12], [-3.17, 2.12, 19.99], [-4.71, 3.75, 19.9], [-7.86, 0.48, 30.85], [-6.28, 2.11, 31.06], [-6.28, -1.17, 28.73], [-7.86, 0.47, 28.8], [-7.86, 0.47, 26.57], [-9.44, -1.17, 26.57], [-6.28, -1.17, 24.35], [-7.86, 0.47, 24.37], [-7.85, 0.43, 22.18], [-6.27, -1.17, 22.12], [-6.24, -1.16, 19.99], [-7.86, 0.46, 19.92], [-7.86, 3.75, 30.85], [-6.28, -1.17, 31.06], [-6.28, 2.11, 28.73], [-7.86, 3.75, 28.8], [-7.86, 3.75, 26.57], [-9.44, 2.11, 26.57], [-6.29, 2.11, 24.34], [-7.87, 3.75, 24.37], [-7.85, 3.79, 22.18], [-6.29, 2.11, 22.11], [-6.32, 2.12, 20.01], [-7.86, 3.77, 19.93]], "relaxed_positions_A": [[-5.66, 1.08, 7.34], [-7.55, -0.0, 8.95], [-7.56, 2.18, 10.58], [-5.65, 1.08, 14.03], [-7.54, 0.0, 15.6], [-7.5, 2.15, 17.22], [-1.87, 1.08, 7.34], [-3.76, -0.0, 8.95], [-3.77, 2.18, 10.58], [-1.88, 1.1, 14.0], [-3.74, 0.0, 15.54], [-3.73, 2.16, 17.17], [-3.77, 4.36, 7.34], [-5.66, 3.28, 8.95], [-5.66, -1.1, 10.58], [-3.8, 4.36, 14.02], [-5.72, 3.28, 15.54], [-5.73, -1.12, 17.17], [-7.55, -2.19, 7.34], [-9.44, 3.28, 8.95], [-9.45, -1.1, 10.58], [-7.58, -2.18, 14.0], [-9.46, -3.23, 15.53], [-9.46, -1.09, 17.17], [-9.44, 1.08, 7.34], [-1.87, 3.28, 8.95], [-1.88, 5.46, 10.58], [-9.46, 1.09, 14.07], [-1.92, 3.28, 15.59], [-1.96, 5.43, 17.21], [-1.55, 0.48, 30.95], [-9.43, -1.16, 31.16], [-9.44, 2.12, 28.83], [-1.55, 0.48, 28.9], [-1.55, 0.48, 26.67], [-3.13, 5.4, 26.67], [-9.44, 2.11, 24.42], [-1.55, 0.47, 24.48], [-1.56, 0.53, 22.26], [-9.44, 2.12, 22.22], [-9.44, 2.12, 20.16], [-1.55, 0.48, 20.04], [-1.55, 3.76, 30.95], [-9.43, 2.12, 31.16], [-9.44, -1.16, 28.83], [-1.55, 3.76, 28.9], [-1.55, 3.76, 26.67], [-3.13, 2.12, 26.67], [-9.44, -1.16, 24.44], [-1.55, 3.76, 24.48], [-1.55, 3.7, 22.26], [-9.44, -1.16, 22.24], [-9.44, -1.16, 20.09], [-1.55, 3.76, 20.04], [-4.7, 0.48, 30.95], [-3.12, 2.12, 31.16], [-3.13, 5.39, 28.83], [-4.7, 0.48, 28.9], [-4.71, 0.48, 26.67], [-6.28, -1.16, 26.67], [-3.14, 5.39, 24.42], [-4.71, 0.48, 24.47], [-4.71, 0.47, 22.26], [-3.12, 5.39, 22.23], [-3.09, 5.4, 20.12], [-4.71, 0.48, 20.03], [-4.7, 3.76, 30.95], [-3.12, 5.4, 31.16], [-3.13, 2.12, 28.83], [-4.7, 3.76, 28.9], [-4.71, 3.76, 26.67], [-6.28, 2.12, 26.67], [-3.12, 2.12, 24.44], [-4.71, 3.76, 24.48], [-4.71, 3.76, 22.26], [-3.15, 2.12, 22.23], [-3.16, 2.12, 20.1], [-4.71, 3.76, 20.04], [-7.86, 0.48, 30.95], [-6.28, 2.12, 31.16], [-6.28, -1.16, 28.83], [-7.86, 0.48, 28.9], [-7.86, 0.48, 26.67], [-9.44, -1.16, 26.67], [-6.29, -1.17, 24.44], [-7.86, 0.49, 24.48], [-7.85, 0.42, 22.27], [-6.27, -1.16, 22.24], [-6.26, -1.16, 20.1], [-7.87, 0.48, 20.04], [-7.86, 3.76, 30.95], [-6.28, -1.16, 31.16], [-6.28, 2.12, 28.83], [-7.86, 3.76, 28.9], [-7.86, 3.76, 26.67], [-9.44, 2.12, 26.67], [-6.28, 2.13, 24.42], [-7.87, 3.75, 24.48], [-7.87, 3.82, 22.26], [-6.3, 2.12, 22.23], [-6.32, 2.11, 20.12], [-7.86, 3.76, 20.05]], "largest_force_eV_per_A": 0.073}, "run_times": ["structure search with the learned potential PET-MAD and D3 (102 atoms): 144 s on 16 vCPUs (AMD EPYC).", "r²SCAN+rVV10 relaxation of a slab in our DFT code, 3 runs (30 to 102 atoms): 66 to 460 s each on 16 vCPUs (Intel Xeon).", "r²SCAN+rVV10 single point of a slab in our DFT code, 3 runs (30 to 102 atoms): 26 to 217 s each on 16 vCPUs (AMD EPYC, Intel Xeon)."]}